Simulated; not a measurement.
{"formula": "K6ZnBi5", "space_group": "Pmmn", "property": "surface energy and work function", "of": {"face": "(0 1 0)", "termination": "K, with Bi at 1.82 Å beneath it as cut"}, "method": {"name": "r²SCAN+rVV10 on a slab", "program": "dft", "known_error": "In our r²SCAN tests, work functions were 0.2 eV too low on average and up to 0.7 (37 faces of 16 crystals), and five elements' mean surface energies within 21% of measurement; compounds' are untested."}, "notes": ["The surface stress is rough: in our test on one face of a metal, it went from 0.8 to 1.9 N/m with the mesh and the thickness.", "The cut isn't flat, but goes round some atoms.", "The cut breaks 12.7 K–K (4.28 to 4.55 Å) and 9.5 K–Bi (3.56 to 3.80 Å) bonds per nm², for the two new faces together.", "The slab is bare and stoichiometric. A learned potential (PET-OMat) chose its cut and starting positions, from which r²SCAN+rVV10 relaxed it. A reconstruction may have been missed, and no other thickness was tried.", "The values leave out spin–orbit coupling."], "caution": "Some of these results are doubtful; see the notes after them.", "values": {"surface_energy_J_per_m2": 0.26, "work_function_eV": 2.02, "tensile_surface_stress_averaged_over_directions_N_per_m": 0.1, "outer_atoms_move_out_from_slab_middle_A": {"K": -0.38}}, "structure": {"origin_choice": 2, "cell": {"a": 5.477, "b": 15.207, "c": 11.477}, "sites": [["K", "2a", 0.25, 0.25, 0.1072], ["K", "2a", 0.25, 0.25, 0.7532], ["K", "4e", 0.25, 0.1181, 0.4393], ["K", "4e", 0.25, 0.518, 0.8153], ["Zn", "2b", 0.25, 0.75, 0.4615], ["Bi", "2b", 0.25, 0.75, 0.6927], ["Bi", "4e", 0.25, 0.6016, 0.3316], ["Bi", "4e", 0.25, 0.6504, 0.0812]], "relaxed_in": "r²SCAN+rVV10", "starting_structure": "a calculated one from the Materials Project", "slab": {"atoms": 24, "thickness_A": 15.2, "surface_cell": {"a": 5.48, "b": 11.48, "gamma": 90.0}}}, "ground_state": {"method": "r²SCAN+rVV10", "program": "dft", "energy_above_hull_meV_per_atom": 0, "magnetic_order": "none"}, "notes_on_the_results": {"notes": ["The atoms of so soft a crystal can stay where the learned potential left them, with forces under the limit, so the outer atoms' moves are unsure.", "The remaining notes are on the crystal's structure and ground state.", "Spin–orbit coupling takes the ground state's density of states at the Fermi level from 0.21 to 0.15 per eV per atom."]}, "run_times": {"this_property": ["The learned potential PET-OMat, first guess at the structure, which DFT may not use (24 atoms): 8 s on 4 vCPUs (AMD EPYC).", "The learned potential PET-OMat, screening and relaxations of candidate slabs, 4 runs: from 33 s (at most 112 atoms, 1 face) to 6.5 min (at most 112 atoms, 13 faces) on 16 vCPUs (AMD EPYC), summing to 11 min.", "r²SCAN+rVV10 relaxation in a fixed cell, 5 runs (cell with vacuum): from 39 s (24 atoms, 21 k-points, 5 steps) to 2.0 min (48 atoms, 14 k-points, 5 steps) on 16 vCPUs (Intel Xeon), summing to 6.0 min.", "r²SCAN+rVV10 single point, 8 runs: from 40 s (24 atoms, 40 k-points, cell with vacuum) to 2.4 min (48 atoms, 30 k-points, cell with vacuum) on 16 vCPUs (Intel Xeon), summing to 9.7 min.", "Together these used 7.2 vCPU-hours.", "These runs were for 5 cuts of its faces together."]}}